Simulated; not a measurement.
{"formula": "Rb5NpF9", "space_group": "Cmc2_1", "property": "relaxed structure and formation energy", "method": {"name": "r²SCAN+U (U = 1 eV on Np)", "program": "dft", "known_error": "On 18 oxides and halides of Np and Pu in our tests, each left out of the fit of its elements' energies, it missed measured formation enthalpies by 0.04 eV per atom on average, but, partly against estimated enthalpies, it put some halides 0.05 to 0.27 too low."}, "notes": ["A learned potential took the relaxation's first steps, and DFT finished it. No distortion of lower symmetry was looked for, except any that an order of spins or orbitals brings, so the crystal may be unstable against one.", "The values with spin–orbit coupling rest on a further run, with no atom moved and the spins started along c. All the others leave it out.", "The hull is built from a list of measured and predicted phases of these elements, in the same method. Most of those were relaxed by a learned potential and then loosely by DFT, which in a few left the potential's cell as it was.", "The energies of the metals with a U, and of O₂, F₂ and Cl₂, each have a shift that is fitted to measured formation enthalpies.", "In our tests on halides, partly against estimated enthalpies, the method favoured trivalent Np too much, by up to 0.25 eV per atom, which bears on the energy above the hull.", "A label such as Rb1 counts that element's sites, in the structure's order.", "The formation energy is relative to bcc Rb, Np's fitted energy and F₂'s fitted energy.", "Our list of phases has no other structure of this formula, so none was compared.", "The moments on neptunium are the spins alone, without the orbital moment, which opposes the spin and is usually as large or larger. The real moments on neptunium, and their order, may be quite different, or they may vanish.", "Neptunium has no stable isotope, so this crystal is radioactive.", "The formation energy isn't corrected for spin–orbit coupling.", "In our tests on NpO₂ and PuO₂, the gap in r²SCAN+U was 0.9 to 1.4 eV too narrow (against the measured gaps in McCleskey et al., J. Appl. Phys. 113, 013515, 2013).", "With spin–orbit coupling a gap in r²SCAN+U is usually too narrow, so it needn't be nearer the real one than the gap without.", "r²SCAN+U can choose the wrong magnetic order, or give one to a crystal that really has none."], "caution": "Some of these results are doubtful; see the notes after them.", "structure": {"cell": {"a": 8.201, "b": 13.201, "c": 10.826}, "sites": [["Rb", "4a", 0, 0.0796, 0], ["Rb", "8b", 0.2472, 0.3965, 0.1909], ["Rb", "8b", 0.2446, 0.1412, 0.3423], ["Np", "4a", 0, 0.3386, 0.5384], ["F", "4a", 0, 0.0193, 0.2529], ["F", "4a", 0, 0.1584, 0.5142], ["F", "4a", 0, 0.2545, 0.7329], ["F", "4a", 0, 0.3015, 0.3364], ["F", "4a", 0, 0.4518, 0.692], ["F", "8b", 0.1716, 0.4603, 0.4674], ["F", "8b", 0.2394, 0.2183, 0.064]], "relaxed_in": "r²SCAN+U (U = 1 eV on Np)", "before_relaxation": {"source": "a guess, made by putting other elements into another crystal's structure, and relaxing or resizing it with learned potentials", "space_group": "Cmc2_1", "cell": {"a": 8.129, "b": 13.199, "c": 10.944}, "sites": [["Rb", "4a", 0, 0.0743, 0], ["Rb", "8b", 0.2436, 0.3954, 0.1874], ["Rb", "8b", 0.2469, 0.14, 0.3368], ["Np", "4a", 0, 0.3371, 0.5333], ["F", "4a", 0, 0.0163, 0.2525], ["F", "4a", 0, 0.1594, 0.5087], ["F", "4a", 0, 0.2554, 0.7246], ["F", "4a", 0, 0.3013, 0.3324], ["F", "4a", 0, 0.4525, 0.6834], ["F", "8b", 0.1701, 0.4601, 0.461], ["F", "8b", 0.2387, 0.2151, 0.0609]]}}, "values": {"formation_energy_eV_per_atom": -3.337, "energy_above_hull_meV_per_atom": 0, "band_gap_eV": 2.61, "gap_is_direct": true, "least_direct_gap_eV": 2.61, "density_g_per_cm3": 4.73, "volume_Å3_per_atom": 19.53, "magnetic_order": "ferromagnetic", "kind_of_order_is_decided_in_this_method": false, "net_moment_μB_per_formula_unit": 3.0, "band_gap_with_spin_orbit_eV": 2.39, "dimensions_of_bonding": 3, "is_polar": true, "nearest_neighbours_Å": {"Np–F": 2.24, "Rb–F": 2.72}, "neighbours": {"Rb1": "7 F at 2.77 to 3.15 Å [1 more F at 3.70 Å]", "Rb2 and Rb3": "8 F at 2.72 to 3.18 Å", "Np": "8 F at 2.24 to 2.39 Å [NpF₈ triangular dodecahedron]", "F1": "6 Rb at 2.72 to 2.98 Å", "F2": "1 Np at 2.39 Å and 5 Rb (2 at 2.75, 2 at 2.91 and 1 at 3.15 Å)", "F3, F4, F5, F6 and F7": "1 Np at 2.24 to 2.38 Å and 4 Rb at 2.73 to 3.18 Å"}, "shortest_distances_of_other_pairs_Å": {"Rb–Rb": 3.62, "Rb–Np": 3.91}, "lowest_mixture_of_other_formulas": [{"formula": "Rb3NpF7", "space_group": "Cm", "share_of_atoms": 0.733, "formation_energy_eV_per_atom": -3.484, "structure_is_from": "OQMD"}, {"formula": "RbF", "space_group": "Fm-3m", "share_of_atoms": 0.267, "formation_energy_eV_per_atom": -2.881, "structure_is_from": "the Materials Project"}], "energy_above_that_mixture_meV_per_atom": -13}, "notes_on_the_results": {"notes": ["The lowest orders that were compared lie within 1 meV per magnetic atom of each other, so in this method the crystal would order only below about 10 K, if at all, unless other pairs of spins couple more strongly.", "The relaxed crystal is itself among the listed phases, one built by analogy with a form of K₅ThF₉.", "The magnetic order is undecided, since the lowest states are too close to rank with confidence.", "Occupations of the f shells' natural orbitals, out of 1 for each spin, with U = 1 eV on Np: Np, majority 1.00, 0.99 × 2, 0.09, 0.08, 0.07, 0.04 and minority 0.07 × 2, 0.05, 0.04 × 2, 0.03, 0.02. These 5f orbitals are found without spin–orbit coupling, which would mix them, so the real states are combinations of them.", "The electrons with a U may settle in several states, and this is the lowest that a search found in this cell.", "The band gap is direct, at Γ. Both edges of the gap belong to the majority spin. The conduction bands are as low at the zone-boundary point k = (0, 1, 0), to within 0.01 eV. Here k is in the reciprocal axes of the conventional cell."]}, "run_times": {"relaxation_and_ground_state": ["The learned potential PET-OMat, first guess at the structure, which DFT may not use (30 atoms): 13 s on 4 vCPUs (Intel Xeon).", "r²SCAN+U single point, 6 runs (30 atoms): from 89 s (16 k-points, spin-polarised, light settings) to 4.9 min (18 k-points, spin-polarised) on 4 vCPUs (Intel Xeon), summing to 16 min.", "r²SCAN+U single point, 8 runs (spin-polarised): from 23 s (60 atoms, 8 k-points, light settings) to 4.2 min (30 atoms, 72 k-points) on 16 vCPUs, summing to 11 min.", "r²SCAN+U search for the lowest filling of the orbitals, 2 runs (30 atoms, 8 k-points, spin-polarised, light settings): 1.9 to 21 min each on 4 vCPUs (Intel Xeon).", "r²SCAN+U relaxation (30 atoms, 18 k-points, spin-polarised, 7 steps): 7.2 min on 16 vCPUs (Intel Xeon).", "r²SCAN+U single point with band energies, 3 runs (30 atoms, spin-polarised): from 31 s (16 k-points, bands at 11 k-points) to 4.9 min (72 k-points, bands at 39 k-points) on 16 vCPUs, summing to 8.3 min.", "r²SCAN+U+SOC single point with band energies, 2 runs (30 atoms, 16 k-points): 2.9 min (bands at 11 k-points) and 49 min (with a search for the band edges over many further k-points) on 16 vCPUs.", "Together these used 24 vCPU-hours."]}}